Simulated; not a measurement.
{"property": "hyperfine couplings of a paramagnetic defect, as ESR and ENDOR would see them", "host": "rutile GeO₂", "formula": "GeO2", "defect": "Hg on a site of Ge", "symbol": "Hg_Ge", "charge": -1, "spin_S": "1/2", "method": "Every coupling is calculated by DFT, and not measured, in the plane-wave PAW program VASP 6.6.1 (a patched build), with the tensors as in Szász, Hornos, Marsman and Gali (Phys. Rev. B 88, 075202). Each is under its method's name: the screened hybrid HSE06; DD-PBE0, an unscreened hybrid with a share of 1/ε∞ = 0.249 of exact exchange (with ε∞ from r²SCAN in our DFT code); the meta-GGA r²SCAN; or the GGA PBEsol. With less exact exchange a trapped carrier tends to spread further. The cell has 144 sites, on r²SCAN's lattice from our DFT code, with the Γ point alone, a cutoff of 400 eV and the PAW files Ge_d_GW, Hg and O. The starting structure and the spin came from an earlier search over sites, shapes and spins, in r²SCAN and HSE06 in our DFT code. HSE06 relaxed it at that spin, aiming at forces under 0.05 eV/Å. Each method was then made self-consistent at that one structure and spin, from HSE06's orbitals. The contact term includes VASP's perturbative term for the core's polarisation at O, which VASP finds with a GGA's potential in every method. It leaves out the frozen core's polarisation at Ge and Hg. The calculation is scalar-relativistic, with no spin–orbit coupling, and so has no g shift and no orbital term. It has no vibrations either. Nuclear spins, moments and abundances are from EasySpin's table, after Stone (IAEA INDC(NDS)-0658 and 0650).", "lab_check": "For nuclei other than transition-metal guests' own, the method passed its check against 73 measured couplings of 45 centres: HSE06's median error in a coupling's size was 7%, with 65 within 30%. DD-PBE0's was 7%, r²SCAN's 10% and PBEsol's 19%. HSE06's median error in 16 measured quadrupole couplings' sizes was 8%, and 58 of 71 centres had the point group of their source's model. Signs weren't checked, and many of the measured values were read from abstracts or from others' tables. Another 8 measured centres have no finished calculation.", "known_error": "In tests in HSE06 on a few centres, the largest coupling of the atom with the most spin changed by up to 7% in a cell twice as large (5 centres, in SiC, AlN, Si₃N₄ and HfO₂), by up to 3% with a higher cutoff and finer grids (9 centres), and by under 1% when relaxed further (10). In the first two of those tests, weaker couplings changed by up to 11% and 6%. All of those were at the Γ point. For five more centres in smaller cells of InGaZnO₄, In₂O₃ and ZnO, three of them at a mean-value point, the higher cutoff and finer grids changed none by over 4%. In narrower gaps the spin reaches further, and the errors are larger: for Se⁺ in Si, in PBEsol, 512 sites on a mesh changed the nearest Si's coupling by about 20%, and a weaker one by over a factor of two. Each PAW file was tested on a few small radicals or free ions, against all-electron X2C in PySCF in the same functional, with the coupling's operator by our own code. Each isotope below has VASP's error in a for the worst test with s-like spin, and for the worst with pure p or d spin, whose a comes from polarisation alone, where there was such a test. Those errors are percentages of the all-electron HSE06 value, and a positive one lies on the side away from zero. With p or d spin, much of r²SCAN's and PBEsol's difference from HSE06 in a is this error in the core's treatment, so b and the atoms' spins compare the functionals more fairly. The field gradients weren't tested in that way. Quadrupole couplings of B, Zn, Ga, Ge and In may be somewhat off. Searching 47 defects again, with three times the random moves, found a state that was over 0.1 eV lower at 5 of their 154 stable charges (3%), all in oxides.", "definitions": "Couplings are for H = S·A·I, with the state's whole spin S, and include the sign of the isotope's magnetic moment. The isotropic part a is the contact term. The axial part b is half of the dipolar principal value of largest size, so an axial tensor has a + 2b along its axis and a − b across it. At g = 2, 28.0 MHz splits a line by 1 mT. Vzz is the electric field gradient's principal value of largest size, and η is |Vxx − Vyy|/|Vzz|. In the methods other than HSE06, b and Vzz are from the principal values whose axes lie nearest to HSE06's. An atom's spin is the net spin, in electrons, of all the space that is nearer to it than to any other atom, so a vacancy's is shared among its neighbours. The parts by angular momentum are those within its PAW sphere, which misses much of a diffuse orbital and can take in some of a neighbour's. Places are in Å from the defect's middle. They and the axes are in the Cartesian frame of the primitive cell below. A small v is a vacancy.", "notes": ["The a of Hg is rough here, as it leaves out the core's polarisation. VASP's term for that is 44% of it in HSE06, 45% of it in DD-PBE0, 56% of it in r²SCAN and 95% of it in PBEsol."], "structure_in_HSE06": {"in_words": "One Hg lies on a 6-fold site of Ge, with 6 O at 2.09 to 2.15 Å.", "atoms_as_element_x_y_z_spin": ["Hg 0.00 0.00 0.00 0.31", "O -0.91 0.91 -1.64 0.16", "O 0.92 -0.92 1.64 0.16", "O -0.92 0.92 1.65 0.16", "O 0.92 -0.92 -1.64 0.16", "O -1.52 -1.52 0.00 -0.01", "O 1.52 1.52 0.00 -0.01"]}, "spin_on_all_atoms_by_element": {"HSE06": {"Ge": -0.01, "Hg": 0.31, "O": 0.7}, "DD-PBE0": {"Ge": -0.01, "Hg": 0.31, "O": 0.69}, "r²SCAN": {"Ge": -0.01, "Hg": 0.3, "O": 0.71}, "PBEsol": {"Ge": 0.0, "Hg": 0.28, "O": 0.72}}, "isotopes": {"¹⁹⁹Hg": {"I": "1/2", "γ/2π_MHz/T": 7.712, "natural_abundance_percent": 16.87, "tests_on_radicals": {"with s-like spin": {"all_electron_a_in_HSE06_MHz": 6331, "VASP's_error_percent": {"HSE06": 7, "r²SCAN": 8, "PBEsol": 13}}, "VASP's_error_in_b_in_HSE06_percent": 9}}, "¹⁷O": {"I": "5/2", "γ/2π_MHz/T": -5.774, "Q_barn": -0.0256, "natural_abundance_percent": 0.038, "tests_on_radicals": {"with s-like spin": {"all_electron_a_in_HSE06_MHz": -275, "VASP's_error_percent": {"HSE06": 3, "r²SCAN": 15, "PBEsol": 6}}, "with pure p spin": {"all_electron_a_in_HSE06_MHz": -58.8, "VASP's_error_percent": {"HSE06": 5, "r²SCAN": 69, "PBEsol": 19}}, "VASP's_error_in_b_in_HSE06_percent": 2}}, "⁷³Ge": {"I": "9/2", "γ/2π_MHz/T": -1.49, "Q_barn": -0.19, "natural_abundance_percent": 7.73, "tests_on_radicals": {"with s-like spin": {"all_electron_a_in_HSE06_MHz": -209, "VASP's_error_percent": {"HSE06": -3, "r²SCAN": -4, "PBEsol": 0}}, "with pure p spin": {"all_electron_a_in_HSE06_MHz": -60.2, "VASP's_error_percent": {"HSE06": -12, "r²SCAN": -18, "PBEsol": 1}}, "VASP's_error_in_b_in_HSE06_percent": -1}}}, "about_the_shells": "No symmetry was imposed on the runs. The approximate point group has those of the crystal's operations that keep the nearby atoms within 0.07 Å (0.2 Å in a flexible network, if its bonds match), and the main spins and their couplings within 15%, in HSE06 or on a mesh if one was run. Spins and tensors are averaged over it, since the supercell and its k-point often have less symmetry than the defect. Where they split like nuclei by more than that, the group found is too low. A shell is the nuclei of one element that lie about as far from the defect's middle and whose principal values match within about 5% of the largest, by symmetry or by chance. Its values are their mean, and its place, neighbours and axis are those of one of them. Only the defect's own atoms, those with the most spin and the most strongly coupled are given, and none that lies nearly as close to the defect's image in the next cell. The values are for one frozen structure, whose spin can be gathered on fewer atoms than ESR finds. A real centre that hops or tunnels between like distortions shows their average, and one on another of the host's sites may differ.", "approximate_point_group": "D2h", "shells": [{"nucleus": "¹⁹⁹Hg", "count": 1, "role": "the defect's own and the one with the most spin in HSE06", "place_Å": "0.00 0.00 0.00", "neighbours": "6 O at 2.09 to 2.15 Å", "spin_on_each_atom": {"HSE06": 0.312, "DD-PBE0": 0.314, "r²SCAN": 0.297, "PBEsol": 0.285}, "spin_in_its_sphere_in_HSE06": {"s": -0.022, "p": -0.02, "d": 0.333}, "isotropic_a_MHz": {"HSE06": -1497, "DD-PBE0": -1484, "r²SCAN": -1101, "PBEsol": -599}, "axial_b_MHz": {"HSE06": -185, "DD-PBE0": -186, "r²SCAN": -176, "PBEsol": -171}, "principal_values_in_HSE06_MHz": [-1867, -1312, -1311], "axis_of_b_in_HSE06": "0.71 0.71 0.00"}, {"nucleus": "¹⁷O", "count": 4, "place_Å": "0.92 -0.92 1.64", "from_the_nearest_atom_with_the_most_spin_Å": 2.09, "neighbours": "2 Ge at 1.83 to 1.85 Å and 1 Hg at 2.09 Å", "spin_on_each_atom": {"HSE06": 0.162, "DD-PBE0": 0.162, "r²SCAN": 0.159, "PBEsol": 0.152}, "spin_in_its_sphere_in_HSE06": {"s": 0.008, "p": 0.143}, "isotropic_a_MHz": {"HSE06": -60.4, "DD-PBE0": -60.3, "r²SCAN": -63.3, "PBEsol": -46.3}, "core's_part_of_a_in_HSE06_MHz": 23.4, "axial_b_MHz": {"HSE06": -28.4, "DD-PBE0": -28.4, "r²SCAN": -27.6, "PBEsol": -25.4}, "principal_values_in_HSE06_MHz": [-117, -32.2, -31.6], "axis_of_b_in_HSE06": "0.38 -0.38 0.85", "quadrupole_coupling_eQVzz/h_MHz": {"HSE06": 8.69, "DD-PBE0": 8.67, "r²SCAN": 8.45, "PBEsol": 8.42}, "η_in_HSE06": 0.29}, {"nucleus": "¹⁷O", "count": 2, "place_Å": "-1.52 -1.52 0.00", "from_the_nearest_atom_with_the_most_spin_Å": 2.15, "neighbours": "2 Ge at 1.78 Å and 1 Hg at 2.15 Å", "spin_on_each_atom": {"HSE06": -0.009, "DD-PBE0": -0.009, "r²SCAN": -0.007, "PBEsol": -0.004}, "spin_in_its_sphere_in_HSE06": {"s": -0.002, "p": -0.005}, "isotropic_a_MHz": {"HSE06": 14.5, "DD-PBE0": 14.5, "r²SCAN": 13.4, "PBEsol": 8.5}, "core's_part_of_a_in_HSE06_MHz": -0.64, "axial_b_MHz": {"HSE06": 0.48, "DD-PBE0": 0.48, "r²SCAN": 0.35, "PBEsol": -0.01}, "principal_values_in_HSE06_MHz": [15.4, 14.1, 13.9], "axis_of_b_in_HSE06": "0.71 0.71 0.00", "quadrupole_coupling_eQVzz/h_MHz": {"HSE06": 6.78, "DD-PBE0": 6.77, "r²SCAN": 6.67, "PBEsol": 6.74}, "η_in_HSE06": 0.86}, {"nucleus": "⁷³Ge", "count": 2, "place_Å": "0.00 0.00 2.93", "from_the_nearest_atom_with_the_most_spin_Å": 2.93, "neighbours": "6 O at 1.83 to 1.94 Å", "spin_on_each_atom": {"HSE06": -0.002, "DD-PBE0": -0.002, "r²SCAN": -0.002, "PBEsol": 0.0}, "spin_in_its_sphere_in_HSE06": {"s": -0.003, "p": -0.001, "d": -0.001}, "isotropic_a_MHz": {"HSE06": 9.24, "DD-PBE0": 9.2, "r²SCAN": 8.53, "PBEsol": 6.68}, "axial_b_MHz": {"HSE06": -0.16, "DD-PBE0": -0.17, "r²SCAN": -0.18, "PBEsol": -0.25}, "principal_values_in_HSE06_MHz": [9.46, 9.35, 8.91], "axis_of_b_in_HSE06": "0.71 -0.71 0.00", "quadrupole_coupling_eQVzz/h_MHz": {"HSE06": -30.6, "DD-PBE0": -30.6, "r²SCAN": -28.6, "PBEsol": -27.7}, "η_in_HSE06": 0.16}, {"nucleus": "¹⁷O", "count": 8, "place_Å": "-3.10 1.38 2.89", "from_the_nearest_atom_with_the_most_spin_Å": 4.46, "neighbours": "3 Ge at 1.87 to 1.90 Å", "spin_on_each_atom": {"HSE06": 0.007, "DD-PBE0": 0.007, "r²SCAN": 0.009, "PBEsol": 0.011}, "spin_in_its_sphere_in_HSE06": {"p": 0.006}, "isotropic_a_MHz": {"HSE06": -1.92, "DD-PBE0": -1.91, "r²SCAN": -2.6, "PBEsol": -2.15}, "core's_part_of_a_in_HSE06_MHz": 1.08, "axial_b_MHz": {"HSE06": -1.49, "DD-PBE0": -1.47, "r²SCAN": -1.8, "PBEsol": -1.97}, "principal_values_in_HSE06_MHz": [-4.9, -0.49, -0.39], "axis_of_b_in_HSE06": "0.83 -0.29 -0.49", "quadrupole_coupling_eQVzz/h_MHz": {"HSE06": 8.06, "DD-PBE0": 8.05, "r²SCAN": 7.86, "PBEsol": 7.79}, "η_in_HSE06": 0.14}, {"nucleus": "⁷³Ge", "count": 4, "place_Å": "2.22 -2.22 1.45", "from_the_nearest_atom_with_the_most_spin_Å": 3.45, "neighbours": "6 O at 1.85 to 1.90 Å", "spin_on_each_atom": {"HSE06": 0.0, "DD-PBE0": 0.0, "r²SCAN": 0.0, "PBEsol": 0.001}, "spin_in_its_sphere_in_HSE06": {"s": -0.001, "d": 0.001}, "isotropic_a_MHz": {"HSE06": 1.95, "DD-PBE0": 1.94, "r²SCAN": 1.22, "PBEsol": -0.08}, "axial_b_MHz": {"HSE06": -0.15, "DD-PBE0": -0.15, "r²SCAN": -0.14, "PBEsol": -0.17}, "principal_values_in_HSE06_MHz": [2.14, 2.06, 1.66], "axis_of_b_in_HSE06": "-0.66 0.66 0.36", "quadrupole_coupling_eQVzz/h_MHz": {"HSE06": 11.8, "DD-PBE0": 11.8, "r²SCAN": 10.9, "PBEsol": 10.7}, "η_in_HSE06": 0.61}, {"nucleus": "⁷³Ge", "count": 4, "place_Å": "-2.25 -2.26 1.44", "from_the_nearest_atom_with_the_most_spin_Å": 3.5, "neighbours": "6 O at 1.78 to 1.93 Å", "spin_on_each_atom": {"HSE06": 0.0, "DD-PBE0": 0.0, "r²SCAN": -0.001, "PBEsol": 0.0}, "isotropic_a_MHz": {"HSE06": 1.17, "DD-PBE0": 1.16, "r²SCAN": 1.57, "PBEsol": 1.39}, "axial_b_MHz": {"HSE06": -0.05, "DD-PBE0": -0.05, "r²SCAN": -0.05, "PBEsol": -0.04}, "principal_values_in_HSE06_MHz": [1.25, 1.17, 1.07], "quadrupole_coupling_eQVzz/h_MHz": {"HSE06": 44.9, "DD-PBE0": 44.9, "r²SCAN": 42.3, "PBEsol": 40.9}, "η_in_HSE06": 0.23}, {"nucleus": "⁷³Ge", "count": 2, "place_Å": "0.00 0.00 5.77", "from_the_nearest_atom_with_the_most_spin_Å": 5.77, "neighbours": "6 O at 1.86 to 1.91 Å", "spin_on_each_atom": {"HSE06": 0.0, "DD-PBE0": 0.0, "r²SCAN": 0.0, "PBEsol": 0.0}, "isotropic_a_MHz": {"HSE06": 0.84, "DD-PBE0": 0.83, "r²SCAN": 0.67, "PBEsol": 0.53}, "axial_b_MHz": {"HSE06": -0.03, "DD-PBE0": -0.03, "r²SCAN": -0.03, "PBEsol": -0.04}, "principal_values_in_HSE06_MHz": [0.88, 0.85, 0.78], "quadrupole_coupling_eQVzz/h_MHz": {"HSE06": -20.1, "DD-PBE0": -20.1, "r²SCAN": -18.8, "PBEsol": -18.2}, "η_in_HSE06": 0.93}], "agreement_between_methods": {"about": "Each is against HSE06. The overlap is 1 − Σ|s − s′|/Σ(|s| + |s′|) over all atoms, and is 1 where their spins are the same. The counts and the mean are over the shells above that have a principal value of 5 MHz or more in HSE06, and the mean is of the changes' sizes, in the principal value whose axis lies nearest to that of HSE06's largest. DD-PBE0 has nearly HSE06's share of exact exchange in this host, so their agreement is little test.", "DD-PBE0": {"overlap_of_the_atoms'_spins": 1.0, "shells_with_the_same_sign_of_a": "4 of 4", "same_strongest_shell": true, "mean_change_in_the_largest_principal_value_percent": 0}, "r²SCAN": {"overlap_of_the_atoms'_spins": 0.97, "shells_with_the_same_sign_of_a": "4 of 4", "same_strongest_shell": true, "mean_change_in_the_largest_principal_value_percent": 10}, "PBEsol": {"overlap_of_the_atoms'_spins": 0.94, "shells_with_the_same_sign_of_a": "4 of 4", "same_strongest_shell": true, "mean_change_in_the_largest_principal_value_percent": 35}}, "host_crystal": {"space_group": "P4_2/mnm", "primitive_cell_Å": ["0.0000 0.0000 2.8701", "4.4116 0.0000 0.0000", "0.0000 4.4116 0.0000"], "supercell_matrix": [[3, 0, 2], [-3, 2, 0], [-3, 0, 2]], "nearest_image_Å": 12.3}, "run_times": ["a rough start in PBEsol or PBEsol+U, an HSE06 relaxation, and the couplings in HSE06 and then in the three other methods, in VASP (144 atoms): 6,911 s on 16 vCPUs (AMD EPYC)."]}